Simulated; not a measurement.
{"formula": "CaCrAs2", "space_group": "R-3m", "property": "band gap", "method": {"name": "HSE06, without phonons or spin–orbit coupling", "program": "dft", "known_error": "In our tests HSE06 closed several narrow gaps, of up to 0.3 eV, and an optical one of 0.75 eV. A zero can also be false where the real crystal has a lower symmetry."}, "notes": ["The run keeps the crystal's symmetry, so it could miss a gap that needs orbitals or charges to order.", "The remaining notes are on the crystal's structure and ground state.", "r²SCAN puts the magnetic metals Cr, Fe and Co too low in energy beside many of their compounds, so one that has been made can seem unstable, most of all where that element is among its competing phases.", "r²SCAN can give a metal moments that are too large, or that the real one lacks, and can choose the wrong order."], "caution": "The crystal's structure or ground state is in some doubt; see the notes after the results.", "structure": {"cell": {"a": 3.867, "c": 19.146}, "sites": [["Ca", "3a", 0, 0, 0], ["Cr", "3b", 0, 0, 0.5], ["As", "6c", 0, 0, 0.2328]], "relaxed_in": "r²SCAN", "starting_structure": "a calculated one from the Alexandria database"}, "values": {"band_gap_eV": 0.0}, "ground_state": {"method": "r²SCAN", "program": "dft", "energy_above_hull_meV_per_atom": 77, "band_gap_eV": 0.0, "magnetic_order": "antiferromagnetic", "kind_of_order_is_decided_in_this_method": false}, "notes_on_the_results": {"notes": ["The remaining notes are on the crystal's structure and ground state.", "The magnetic order is undecided, since the lowest states are too close to rank with confidence."]}, "run_times": {"this_property": ["HSE06 single point with band energies (8 atoms, 98 k-points, bands at 7 k-points, spin-polarised): 35 s on 16 vCPUs (AMD EPYC).", "HSE06 single point (8 atoms, 98 k-points, spin-polarised): 19 s on 16 vCPUs (AMD EPYC).", "Together these used 14 vCPU-minutes."]}}